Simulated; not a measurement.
{"formula": "Fr2MnF5", "space_group": "P4/mmm", "property": "orbital make-up of the electronic states", "method": {"name": "r²SCAN+U (U = 1.7 eV on Mn), with Löwdin's projections of the states", "program": "our DFT code", "known_error": "In our tests on eleven compounds of Cr to Ni, VASP's U, which acts on other orbitals than our DFT code's, gave the d states 1 to 9 points more of the valence edge, in one made the lowest empty state another band's, and moved the d states' centre up by up to 0.4 eV and the anion's p down by up to 0.6 in the five where those were compared, while another choice of orbitals often changes a share by 10 to 60% of itself."}, "notes": ["Our DFT code projects the states on free atoms' orbitals, made orthogonal by Löwdin's method, and our own script averages over energy, so counts and shares are approximate.", "A shell's centre is the mean energy of the middle 80% of its filled states, over all its element's atoms, and its marks are the means around their 10% and 90% points. Its count includes its share of the bonds, so a formally empty shell has one too.", "What a shell has below the lowest energy that is counted, as in the 2s bands of N, O and F, is left out, so its count can be short.", "Energies are from the valence-band top, and states are counted down to −12 eV. A shell may have gaps between its marks, so its centre is a mean and needn't be a level. Weight in a distant band can pull a mark far out, and the centre too.", "The U lowers the filled states of the shell that it acts on and raises the empty ones, so these figures depend on its size.", "The shares of the highest filled and the lowest empty state are means over any states that are degenerate with them. Those within 0.3 eV can differ, since a flatter band nearby can outweigh that state.", "The rest of the states lies in shells that aren't named, such as most elements' outer s, or in no orbital, as between the atoms. Most metals' empty p shells aren't projected on, so their neighbours' counts and shares take in part of that weight.", "The values leave out spin–orbit coupling.", "The remaining notes are on the crystal's structure and ground state.", "Nearly all the compounds of Fr from which the hull is built are copies of like elements' compounds, so a missing competing phase is likelier than usual.", "In our tests on five chlorides and bromides, the gap in r²SCAN with a U was up to 1.5 eV too narrow. We have tested no fluoride, whose gap may be several eV too narrow.", "r²SCAN+U can choose the wrong magnetic order, or give one to a crystal that really has none."], "caution": "The crystal's structure or ground state is in some doubt; see the notes after the results.", "structure": {"cell": {"a": 6.544, "c": 4.307}, "sites": [["Fr", "2e", 0, 0.5, 0.5], ["Mn", "1a", 0, 0, 0], ["F", "1b", 0, 0, 0.5], ["F", "4j", 0.2017, 0.2017, 0]], "relaxed_in": "r²SCAN+U (U = 1.7 eV on Mn)", "starting_structure": "a guess, made by putting other elements into another crystal's structure, with its cell estimated from like compounds, by learned potentials and a fit to DFT's volumes"}, "values": {"filled_shells": {"Mn 3d": {"electrons_per_atom": 4.8, "centre_eV": -3.31, "lower_mark_eV": -5.5, "upper_mark_eV": -0.7}, "F 2p": {"electrons_per_atom": 5.7, "centre_eV": -3.2, "lower_mark_eV": -5.1, "upper_mark_eV": -2.0}}, "shares_within_0.3_eV_of_the_valence_band_top_percent": {"Mn 3d": 56, "F 2p": 40, "the rest": 4}, "shares_within_0.3_eV_of_the_conduction_band_bottom_percent": {"Mn 3d": 63, "F 2p": 33, "the rest": 4}, "shares_of_the_highest_filled_state_percent": {"Mn 3d": 52, "F 2p": 45, "the rest": 3}, "shares_of_the_lowest_empty_state_percent": {"Mn 3d": 63, "F 2p": 32, "the rest": 5}}, "ground_state": {"method": "r²SCAN+U", "program": "our DFT code", "energy_above_hull_meV_per_atom": 0, "magnetic_order": "antiferromagnetic"}, "notes_on_the_results": {"notes": ["The remaining notes are on the crystal's structure and ground state.", "The electrons with a U may settle in several states, and this is the lowest that a search found in this cell."]}, "run_times": {"this_property": ["Our DFT code, r²SCAN+U single point with density of states (16 atoms, 48 k-points, 567-point k-mesh for the density of states, spin-polarised): 28 s on 16 vCPUs (Intel Xeon)."]}}